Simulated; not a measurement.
{"formula": "CdInF3", "space_group": "C2/m", "property": "orbital make-up of the electronic states", "method": {"name": "r²SCAN+rVV10, with Löwdin's projections of the states", "program": "our DFT code", "known_error": "In our tests on 61 crystals, our DFT code and VASP agreed within 0.05 eV on a centre and 1 point on a share nine times in ten, but another choice of orbitals often changes a share by 10 to 60% of itself, and typically moves a centre by 0.1 eV, or by 0.3 for an early metal's d and 0.7 for a metal's p."}, "notes": ["Our DFT code projects the states on free atoms' orbitals, made orthogonal by Löwdin's method, and our own script averages over energy, so counts and shares are approximate.", "A shell's centre is the mean energy of the middle 80% of its filled states, over all its element's atoms, and its marks are the means around their 10% and 90% points. Its count includes its share of the bonds, so a formally empty shell has one too.", "What a shell has below the lowest energy that is counted, as in the 2s bands of N, O and F, is left out, so its count can be short.", "In our tests against measurement (in arXiv:1505.05245 and arXiv:2007.11150), r²SCAN put the d states of Zn and Cd 1.6 to 3.2 eV too high.", "Energies are from the valence-band top, and states are counted down to −12 eV, or −17 for Cd 4d and In 5s. A shell may have gaps between its marks, so its centre is a mean and needn't be a level. Weight in a distant band can pull a mark far out, and the centre too.", "The shares of the highest filled and the lowest empty state are means over any states that are degenerate with them. Those within 0.3 eV can differ, since a flatter band nearby can outweigh that state.", "These states are calculated without spin–orbit coupling, which would split In 5p."], "caution": "Some of these results are doubtful; see the notes after them.", "structure": {"cell": {"a": 13.164, "b": 3.582, "c": 7.438, "beta": 111.46}, "sites": [["Cd", "4i", 0.1238, 0, 0.4272], ["In", "4i", 0.368, 0, 0.0901], ["F", "4i", 0.067, 0, 0.6817], ["F", "4i", 0.2861, 0, 0.3864], ["F", "4i", 0.4363, 0, 0.7693]], "relaxed_in": "r²SCAN+rVV10", "starting_structure": "a calculated one from the Alexandria database"}, "values": {"filled_shells": {"Cd 4d": {"electrons_per_atom": 10.0, "centre_eV": -8.24, "lower_mark_eV": -8.8, "upper_mark_eV": -5.7}, "In 5s": {"electrons_per_atom": 1.5, "centre_eV": -2.63, "lower_mark_eV": -6.8, "upper_mark_eV": -0.3}, "In 5p": {"electrons_per_atom": 0.8, "centre_eV": -4.04, "lower_mark_eV": -6.8, "upper_mark_eV": -0.9}, "F 2p": {"electrons_per_atom": 5.7, "centre_eV": -5.33, "lower_mark_eV": -7.5, "upper_mark_eV": -4.0}}, "shares_within_0.3_eV_of_the_valence_band_top_percent": {"In 5s": 76, "F 2p": 16, "In 5p": 6, "the rest": 2}, "shares_within_0.3_eV_of_the_conduction_band_bottom_percent": {"In 5p": 42, "F 2p": 8, "In 5s": 1, "the rest": 48}, "shares_of_the_highest_filled_state_percent": {"In 5s": 80, "F 2p": 15, "In 5p": 4, "the rest": 1}, "shares_of_the_lowest_empty_state_percent": {"In 5p": 45, "F 2p": 7, "In 5s": 1, "the rest": 48}}, "ground_state": {"method": "r²SCAN+rVV10", "program": "our DFT code", "energy_above_hull_meV_per_atom": 56, "magnetic_order": "none"}, "notes_on_the_results": {"notes": ["The rest of the states lies in shells that aren't named, such as most elements' outer s, or in no orbital, as between the atoms. At the conduction-band bottom it is so large that the named shells are a poor description. Most metals' empty p shells aren't projected on, so their neighbours' counts and shares take in part of that weight.", "The remaining notes are on the crystal's structure and ground state.", "At its size, the gap in r²SCAN+rVV10 is typically 20 to 40% too narrow, by our tests, and can be under half the real one."]}, "run_times": {"this_property": ["Our DFT code, r²SCAN+rVV10 single point with density of states (10 atoms, 405 k-points, 2,048-point k-mesh for the density of states): 46 s on 16 vCPUs (Intel Xeon)."]}}